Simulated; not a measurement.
{"material": "P-31m Ta₂N(0001) on Fd-3m PrMg₂(111)", "family": "joints between two conductors", "design": {"substrate": "PrMg2", "film": "Ta2N", "fit": 1}, "method": "One abrupt interface between two stoichiometric slabs in vacuum, at 0 K, with the film strained to the substrate. Indices are on the axes of each space group's standard setting. Each crystal was relaxed beforehand in r²SCAN+rVV10 in VASP. The learned potential PET-MAD ranked its faces and endings, and with D3 chose the arrangement, and but for magnetic metals and some other magnets set the film's thinning and inner displacements and each slab's far face, which DFT holds as they are. r²SCAN+rVV10 in our DFT code (PAW, 480 eV, dipole correction) relaxed up to 6 Å on each side of the interface, and the same atoms of each slab alone, for up to three pairs of endings. The values are those of the pair with the highest work of separation less the cost of its two cuts, which is the potential's less what the bare slabs gain in DFT.", "check_against_measurements": {"summary": "The works were compared with published values for 30 pairs. The 6 pairs of solid elements, whose values rest on estimated surface energies, were 0.27 J/m² off (root mean square), but the 24 of a metal on a carbide, nitride or boride, mostly measured as liquid drops and then raised by 28% (the median by which the solid metals' calculated surface energies exceed their liquids' measured surface tensions), were 1.3 J/m² too high on average, and their differences hardly beat predicting none (1.15 against 1.26 J/m²). The work functions of 41 faces, nearly all of elements, were 0.31 eV off, and 0.11 eV too low on average. Works between other compounds, and the distance, are unchecked. About a fifth of the library was added after this comparison: most of its magnets, ordered alloys and semimetals, every crystal of over 24 atoms, and those with Pr, Nd or a noble gas.", "properties": {"work of separation": {"bar": "missed, with an error in a change of 1.18 J/m², against a bar of 0.45 and 1.44 for predicting no change", "least_change_taken_as_resolved": "1.45 J/m²"}, "contact potential": {"bar": "missed, with an error in a change of 0.41 eV, against a bar of 0.30 and 0.82 for predicting no change", "least_change_taken_as_resolved": "0.45 eV"}}}, "warnings": ["The 4f electrons of Pr are held in the core, as for a trivalent atom, by pslibrary's PAW files with an added f projector that was set by agreement with VASP.", "Nothing tests how far the two crystals would react in time, or whether this interface could be grown. Other faces, endings or oxygen contents can give very different values."], "substrate": {"formula": "PrMg2", "space_group": "Fd-3m", "lattice_lengths_A": [8.689, 8.689, 8.689], "face": "(111)", "cells_in_the_ending": 1, "outer_planes_before_relaxing": "Mg₃, Pr at 1.9 Å, Mg at 2.5 Å", "on_the_relaxed_bare_face": "each element's outermost atom lies at a depth of 0.0 Å for Mg and 1.9 Å for Pr", "bare_work_function_eV": 3.87}, "film": {"formula": "Ta2N", "space_group": "P-31m", "lattice_lengths_A": [5.279, 5.279, 4.923], "face": "(0001)", "cells_in_the_ending": 1, "outer_planes_before_relaxing": "N, Ta₃ at 1.2 Å, N at 2.5 Å (the cut goes through a plane of N₂, and leaves it partly filled, with N)", "on_the_relaxed_bare_face": "each element's outermost atom lies at a depth of 0.0 Å for N and 1.0 Å for Ta", "note": "The lattice lengths are the unstrained crystal's, and the bare levels the strained film's.", "bare_work_function_eV": 4.83}, "fit": "4 cells of Ta₂N(0001) on 3 of PrMg₂(111), with [2-1-10] along [1-21], in 98.1 Å² and 162 atoms; the film is strained by +0.8% and +0.8% in the plane and −0.8% along its normal", "values": {"work_of_separation_J_per_m2": 2.8, "shortest_distance_across_A": 2.12, "contact_potential_eV": 0.96}, "standard_errors": {"work_of_separation_J_per_m2": 0.09, "contact_potential_eV": 0.03, "shortest_distance_across_A": 0.41}, "definitions": {"work_of_separation_J_per_m2": "The energy to part the interface into two relaxed slabs, with the film still strained.", "shortest_distance_across_A": "The shortest distance between an atom of the substrate and one of the film.", "contact_potential_eV": "The film's work function less the substrate's, on the bare faces that join.", "standard_errors": "Rough allowances for tied endings, a field in a slab, charge in r²SCAN's bands or a semimetal's gap on the k-mesh. They aren't statistical, and leave out the method's own error."}, "search": ["the learned potential PET-MAD, with D3's dispersion, relaxed 96 placings of 6 pairs of endings, and has a work of separation of 3.07 J/m² for this one", "PrMg₂ ends, before relaxing and in one cell of its face, in Mg₃, Pr at 1.9 Å, Mg at 2.5 Å", "Ta₂N ends, before relaxing and in one cell of its face, in N, Ta₃ at 1.2 Å, N at 2.5 Å (the cut goes through a plane of N₂, and leaves it partly filled, with N)", "the potential has no spin, and was given La in place of Pr"], "other_endings": ["in the same DFT with Ta₂N ending in Ta₃, N at 1.2 Å, Ta₃ at 2.4 Å, which ranks 0.03 J/m² behind: contact potential +1.02 eV and work of separation 2.98 J/m², with a bare work function of 4.89 eV for Ta₂N and Ta–Mg nearest across (its joined cell's furthest atom, of Pr, moved 0.44 Å)", "in the same DFT with Ta₂N ending in N₂, Ta₃ at 1.2 Å, N at 2.5 Å, which ranks 0.31 J/m² behind: contact potential +0.97 eV and work of separation 2.70 J/m², with a bare work function of 4.84 eV for Ta₂N and N–Mg nearest across (its joined cell's furthest atom, of Pr, moved 0.83 Å)", "another pair of endings ties with the first, in this ranking or in the potential's alone, so its values could have come first"], "bonding": "shortest distance across 2.12 Å (N–Mg, the film's atom first); contacts within 1.17 times their covalent radii and 0.7 Å of both atoms' shortest: N–Mg 9.2 per nm² at 2.12–2.14 Å, N–Pr 3.1 per nm² at 2.69–2.70 Å", "structure": {"cell_A": [[0.0, 10.642, 0.0], [-9.216, -5.321, 0.0], [0.0, 0.0, 43.2]], "symbols": "Pr Mg Pr Mg Mg Mg Pr Mg Pr Mg Mg Mg Pr Mg Pr Mg Mg Mg Pr Mg Pr Mg Mg Mg Pr Mg Pr Mg Mg Mg Pr Mg Pr Mg Mg Mg Pr Mg Pr Mg Mg Mg Pr Mg Pr Mg Mg Mg Pr Mg Pr Mg Mg Mg N Ta Ta Ta N Ta Ta Ta N N Ta Ta Ta N Ta Ta Ta N N Ta Ta Ta N Ta Ta Ta N N Ta Ta Ta N Ta Ta Ta N N Ta Ta Ta N Ta Ta Ta N N Ta Ta Ta N Ta Ta Ta N N Ta Ta Ta N Ta Ta Ta N N Ta Ta Ta N Ta Ta Ta N N Ta Ta Ta N Ta Ta Ta N N Ta Ta Ta N Ta Ta Ta N N Ta Ta Ta N Ta Ta Ta N N Ta Ta Ta N Ta Ta Ta N", "substrate_atoms": 54, "positions_from_the_learned_potential_A": [[-3.08, 1.76, 7.53], [-6.15, -0.01, 7.86], [-6.14, 3.55, 8.63], [-1.54, 0.88, 10.48], [-4.61, 0.89, 10.48], [-3.07, 3.55, 10.48], [-6.14, 3.55, 12.38], [-3.07, 1.77, 13.0], [-6.14, -0.0, 13.63], [-4.61, 2.66, 15.51], [-7.68, 2.66, 15.51], [-3.07, -0.0, 15.51], [-6.15, 0.0, 17.11], [-6.14, 3.52, 17.9], [-2.99, 1.82, 19.21], [-7.7, 4.42, 20.25], [-4.58, 4.42, 20.25], [-6.15, 1.73, 20.25], [-6.15, 7.08, 7.53], [-0.01, 10.64, 7.86], [-9.21, -1.77, 8.63], [-4.61, 6.2, 10.48], [-7.68, 6.21, 10.48], [-6.14, -1.78, 10.48], [-9.22, -1.77, 12.38], [-6.14, 7.09, 13.0], [-0.0, 0.0, 13.63], [-7.68, -2.66, 15.51], [-1.54, 2.66, 15.51], [-6.14, 5.32, 15.51], [-0.0, 0.0, 17.24], [-9.18, -1.76, 17.9], [-6.14, 7.01, 19.2], [-1.53, 4.47, 20.25], [-7.64, -0.87, 20.25], [-9.19, -3.56, 20.25], [-0.01, 7.08, 7.53], [-3.08, 5.32, 7.86], [-3.07, 8.87, 8.63], [-7.68, 0.88, 10.48], [-1.54, 6.21, 10.48], [-9.21, 3.55, 10.48], [-3.07, 8.87, 12.38], [0.0, 7.09, 13.0], [-3.07, 5.32, 13.63], [-1.54, 7.98, 15.51], [-4.61, 7.98, 15.51], [-0.0, 5.32, 15.51], [-3.07, 5.32, 17.25], [-3.1, -1.76, 17.9], [-0.07, 7.14, 19.2], [-4.64, -0.85, 20.25], [-1.53, -0.85, 20.25], [-3.1, 7.09, 20.25], [-4.61, 2.66, 35.67], [-6.09, 7.1, 34.72], [-7.7, 4.49, 34.71], [-4.63, 4.39, 34.72], [-7.68, 2.66, 33.53], [-4.61, 6.21, 32.36], [-7.68, 6.2, 32.36], [-6.14, 3.55, 32.36], [-4.61, 2.66, 31.12], [-6.15, 5.32, 31.12], [-6.14, 7.09, 29.89], [-7.68, 4.44, 29.89], [-4.61, 4.43, 29.89], [-7.68, 2.66, 28.68], [-4.61, 6.21, 27.47], [-7.68, 6.21, 27.47], [-6.14, 3.55, 27.48], [-4.61, 2.67, 26.23], [-6.14, 5.32, 26.23], [-6.15, -3.55, 25.02], [-7.68, 4.43, 25.02], [-4.6, 4.44, 25.0], [-7.68, 2.66, 23.83], [-4.64, 6.21, 22.58], [-7.63, 6.2, 22.58], [-6.15, 3.6, 22.62], [-6.14, 5.36, 21.37], [-4.61, -2.66, 35.67], [-6.09, 1.77, 34.72], [-7.7, -0.83, 34.71], [-4.63, -0.93, 34.72], [-7.68, -2.66, 33.53], [-4.61, 0.89, 32.36], [-7.68, 0.88, 32.36], [-6.14, -1.77, 32.36], [-4.61, 7.98, 31.12], [-6.15, 0.0, 31.12], [-6.14, 1.77, 29.89], [-7.68, -0.88, 29.89], [-4.61, -0.89, 29.89], [-7.68, -2.66, 28.68], [-4.61, 0.89, 27.47], [-7.68, 0.88, 27.47], [-6.14, -1.77, 27.48], [-4.61, 7.98, 26.23], [-6.14, -0.0, 26.23], [-6.15, 1.78, 25.02], [-7.68, -0.9, 25.03], [-4.6, -0.89, 25.02], [-7.68, -2.66, 23.83], [-4.63, 0.9, 22.65], [-7.67, 0.86, 22.65], [-6.13, -1.76, 22.65], [-6.14, 0.0, 21.53], [-9.21, 0.0, 35.67], [-1.49, 9.76, 34.72], [-3.09, 7.15, 34.71], [-0.02, 7.05, 34.72], [-3.07, 5.32, 33.53], [-0.0, 8.87, 32.36], [-3.08, 8.86, 32.36], [-1.53, 6.21, 32.36], [-9.22, 0.0, 31.12], [-1.54, 7.98, 31.12], [-1.54, 9.75, 29.89], [-3.07, 7.1, 29.89], [-0.0, 7.09, 29.89], [-3.07, 5.32, 28.68], [-0.0, 8.87, 27.47], [-3.07, 8.87, 27.47], [-1.53, 6.21, 27.48], [-0.01, 5.32, 26.23], [-1.54, 7.98, 26.23], [-1.54, -0.88, 25.02], [-3.07, 7.08, 25.0], [-9.21, 1.78, 25.02], [-3.07, 5.32, 23.79], [-0.02, 8.83, 22.59], [-3.02, 8.85, 22.62], [-1.51, 6.24, 22.58], [-1.5, 7.96, 21.37], [-9.21, -5.32, 35.67], [-1.49, 4.44, 34.72], [-3.09, 1.83, 34.71], [-0.02, 1.73, 34.72], [-3.07, 0.0, 33.53], [-0.0, 3.55, 32.36], [-3.08, 3.54, 32.36], [-1.53, 0.89, 32.36], [-9.22, 5.32, 31.12], [-1.54, 2.66, 31.12], [-1.54, 4.43, 29.89], [-3.07, 1.78, 29.89], [-0.0, 1.77, 29.89], [-3.07, -0.0, 28.68], [-0.0, 3.55, 27.47], [-3.07, 3.54, 27.47], [-1.53, 0.89, 27.48], [-0.0, 0.0, 26.24], [-1.53, 2.67, 26.23], [-1.55, 4.43, 25.0], [-3.06, 1.76, 25.02], [-9.21, -3.55, 25.01], [-3.07, 0.0, 23.83], [-0.04, 3.51, 22.62], [-3.05, 3.51, 22.58], [-1.56, 0.93, 22.58], [-1.57, 2.65, 21.37]], "relaxed_positions_A": [[-3.08, 1.76, 7.53], [-6.15, -0.01, 7.86], [-6.14, 3.55, 8.63], [-1.54, 0.88, 10.48], [-4.61, 0.89, 10.48], [-3.07, 3.55, 10.48], [-6.14, 3.55, 12.38], [-3.07, 1.77, 13.0], [-6.14, 0.0, 13.63], [-4.61, 2.66, 15.51], [-7.68, 2.66, 15.51], [-3.07, 0.0, 15.51], [-6.15, -0.0, 17.22], [-6.15, 3.53, 17.92], [-2.98, 1.8, 19.28], [-7.7, 4.43, 20.28], [-4.57, 4.43, 20.28], [-6.15, 1.71, 20.27], [-6.15, 7.08, 7.53], [-0.01, 10.64, 7.86], [-9.21, -1.77, 8.63], [-4.61, 6.2, 10.48], [-7.68, 6.21, 10.48], [-6.14, -1.78, 10.48], [-9.22, -1.77, 12.38], [-6.14, 7.09, 13.0], [0.0, 0.0, 13.63], [-7.68, -2.66, 15.51], [-1.54, 2.66, 15.51], [-6.14, 5.32, 15.51], [0.01, -0.0, 17.28], [-9.2, -1.76, 17.92], [-6.14, 6.99, 19.26], [-1.56, 4.45, 20.28], [-7.62, -0.88, 20.27], [-9.19, -3.57, 20.28], [-0.01, 7.08, 7.53], [-3.08, 5.32, 7.86], [-3.07, 8.87, 8.63], [-7.68, 0.88, 10.48], [-1.54, 6.21, 10.48], [-9.21, 3.55, 10.48], [-3.07, 8.87, 12.38], [0.0, 7.09, 13.0], [-3.07, 5.32, 13.63], [-1.54, 7.98, 15.51], [-4.61, 7.98, 15.51], [0.0, 5.32, 15.51], [-3.07, 5.32, 17.3], [-3.1, -1.76, 17.92], [-0.07, 7.14, 19.27], [-4.65, -0.86, 20.28], [-1.52, -0.87, 20.28], [-3.07, 7.06, 20.28], [-4.61, 2.67, 35.75], [-6.09, 7.1, 34.79], [-7.7, 4.49, 34.79], [-4.63, 4.4, 34.79], [-7.68, 2.67, 33.6], [-4.61, 6.22, 32.43], [-7.68, 6.21, 32.43], [-6.14, 3.55, 32.43], [-4.61, 2.67, 31.2], [-6.15, 5.33, 31.2], [-6.14, 7.1, 29.96], [-7.68, 4.44, 29.96], [-4.61, 4.44, 29.96], [-7.68, 2.67, 28.75], [-4.61, 6.21, 27.55], [-7.68, 6.21, 27.55], [-6.14, 3.55, 27.55], [-4.6, 2.67, 26.31], [-6.14, 5.32, 26.3], [-6.14, -3.54, 25.08], [-7.69, 4.44, 25.08], [-4.6, 4.45, 25.06], [-7.68, 2.67, 23.9], [-4.66, 6.2, 22.66], [-7.63, 6.19, 22.68], [-6.13, 3.59, 22.69], [-6.14, 5.35, 21.39], [-4.61, -2.65, 35.75], [-6.09, 1.78, 34.79], [-7.7, -0.83, 34.79], [-4.63, -0.92, 34.79], [-7.68, -2.65, 33.6], [-4.61, 0.89, 32.43], [-7.68, 0.89, 32.43], [-6.14, -1.77, 32.43], [-4.61, 7.99, 31.2], [-6.15, 0.01, 31.2], [-6.14, 1.78, 29.96], [-7.68, -0.88, 29.96], [-4.61, -0.88, 29.96], [-7.68, -2.66, 28.75], [-4.61, 0.89, 27.55], [-7.68, 0.89, 27.55], [-6.14, -1.77, 27.55], [-4.6, 7.98, 26.31], [-6.15, 0.01, 26.3], [-6.14, 1.79, 25.08], [-7.69, -0.88, 25.08], [-4.6, -0.88, 25.08], [-7.69, -2.66, 23.9], [-4.64, 0.87, 22.71], [-7.66, 0.86, 22.72], [-6.12, -1.74, 22.73], [-6.15, -0.01, 21.54], [-9.22, 0.01, 35.75], [-1.49, 9.76, 34.79], [-3.09, 7.15, 34.79], [-0.02, 7.06, 34.79], [-3.07, 5.33, 33.6], [-0.01, 8.88, 32.43], [-3.08, 8.87, 32.43], [-1.53, 6.21, 32.43], [-9.22, 0.01, 31.2], [-1.54, 7.99, 31.2], [-1.54, 9.76, 29.96], [-3.07, 7.1, 29.96], [-0.0, 7.1, 29.96], [-3.07, 5.33, 28.75], [-0.0, 8.87, 27.55], [-3.07, 8.87, 27.55], [-1.54, 6.21, 27.55], [-0.0, 5.33, 26.31], [-1.54, 7.98, 26.3], [-1.54, -0.88, 25.08], [-3.08, 7.1, 25.06], [-9.22, 1.79, 25.08], [-3.07, 5.32, 23.86], [-0.03, 8.84, 22.67], [-3.03, 8.84, 22.69], [-1.5, 6.26, 22.67], [-1.5, 7.96, 21.4], [-9.22, -5.31, 35.75], [-1.49, 4.44, 34.79], [-3.09, 1.83, 34.79], [-0.02, 1.74, 34.79], [-3.07, 0.01, 33.6], [-0.01, 3.55, 32.43], [-3.08, 3.55, 32.43], [-1.53, 0.89, 32.43], [-9.22, 5.33, 31.2], [-1.54, 2.67, 31.2], [-1.54, 4.44, 29.96], [-3.07, 1.78, 29.96], [-0.0, 1.78, 29.96], [-3.07, 0.01, 28.75], [-0.0, 3.55, 27.55], [-3.07, 3.55, 27.55], [-1.54, 0.89, 27.55], [0.0, 0.01, 26.32], [-1.54, 2.67, 26.3], [-1.54, 4.44, 25.07], [-3.07, 1.79, 25.08], [-9.22, -3.54, 25.08], [-3.07, 0.0, 23.9], [-0.04, 3.53, 22.68], [-3.03, 3.5, 22.67], [-1.53, 0.93, 22.69], [-1.56, 2.63, 21.4]], "largest_force_eV_per_A": 0.043}, "run_times": ["structure search with the learned potential PET-MAD and D3 (162 atoms): 295 s on 16 vCPUs (Intel Xeon).", "r²SCAN+rVV10 relaxation of a slab in our DFT code, 7 runs (54 to 162 atoms): 73 to 565 s each on 16 vCPUs (AMD EPYC).", "r²SCAN+rVV10 single point of a slab in our DFT code, 3 runs (162 atoms): 231 to 256 s each on 60 vCPUs (AMD EPYC).", "r²SCAN+rVV10 single point of a slab in our DFT code, 4 runs (54 to 108 atoms): 73 to 195 s each on 16 vCPUs (AMD EPYC, Intel Xeon)."]}